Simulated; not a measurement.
{"formula": "SbO2", "space_group": "C2/c", "property": "point defect", "of": {"defect": "interstitial H"}, "method": {"name": "r²SCAN supercell at one k-point, searched from several starting structures in PBEsol, corrected for its size, and set against HSE06's band edges", "program": "VASP 6.6.1, with our DFT code for the band edges and the permittivity, and pydefect 0.10.1 for the correction"}, "notes": ["Charges from +1 to −1 were calculated, in a supercell of 72 atoms whose images lie 10.2 Å apart. There, at one mean-value k-point, away from Γ, VASP relaxed 14 defect structures with PBEsol, and then, with r²SCAN, the best at each charge that the defect held. A relaxation stops, often at its first step in the second functional, once it is predicted to gain under 4 meV more in the first or 8 meV in the second, and that gain is counted. One that runs out of steps may have up to 50 meV left. The size correction (after Kumagai and Oba) uses a static permittivity of 12 to 31 by axis.", "Only its likeliest places were calculated, so a lower one may have been missed. Only the nearest neighbours are listed, so longer bonds may be left out. HSE06 often makes so wide a gap too narrow, by a few tenths of an eV or, in the widest, by over 2 eV, so levels may lie further from one edge or both than is given, and one just inside the true gap may be missed. The edges' error also passes into the formation energies of charged states, and of those with a shallow or localised carrier.", "The remaining notes are on the crystal's structure and ground state.", "The gap in r²SCAN is typically 20 to 30% too narrow, by our tests."], "caution": "Some of these results are doubtful; see the notes after them.", "structure": {"cell": {"a": 12.127, "b": 4.864, "c": 5.406, "beta": 104.21}, "sites": [["Sb", "4c", 0.25, 0.25, 0], ["Sb", "4e", 0, 0.2124, 0.25], ["O", "8f", 0.0938, 0.0876, 0.9657], ["O", "8f", 0.1924, 0.4483, 0.6761]], "relaxed_in": "r²SCAN", "starting_structure": "a measured one from the Crystallography Open Database"}, "values": {"host_band_gap_eV": 3.51, "stable_charges": null, "transition_levels": [{"charges": "+1/0", "above_valence_band_eV": null, "below_conduction_band_eV": null}, {"charges": "0/-1", "above_valence_band_eV": null, "below_conduction_band_eV": null}], "formation_energy_with_fermi_level_at_valence_band_top_eV": {"+1": -1.47, "0": null, "-1": 4.99}, "formation_energy_with_fermi_level_in_mid_gap_eV": 0.28, "growth_for_these_energies": {"favours_the_defect": "most", "chemical_potentials_from_elements_at_0_K_eV": {"H": -0.71}, "in_equilibrium_with": ["H₂ gas at 1000 K and 1 bar"]}, "unpaired_electrons": {"+1": 0, "0": 1, "-1": 0}}, "ground_state": {"method": "r²SCAN", "program": "our DFT code", "energy_above_hull_meV_per_atom": 0, "magnetic_order": "none"}, "notes_on_the_results": {"notes": ["Aligned by the mean electrostatic potential, HSE06's valence-band top lies 0.49 eV below r²SCAN's, and its conduction-band bottom 0.28 eV above r²SCAN's, whose gap is 2.73 eV with the supercell's settings. These values leave out spin–orbit coupling, which hardly changes the ground state's gap. Unless it is said below, a deep level stays put while those edges move, so its depth changes by that edge's shift.", "The charges' crossing (+1/−1) lies 3.23 eV above the valence-band top.", "At a charge of +1, it has 1 O at 1.03 Å. At a charge of −1, it has 1 O at 1.03 Å. At a charge of 0 the defect has the localised electron. 30% of its orbital is on one Sb, with 47% in all on six O nearby. The Sb's 6 bonds to O, of 1.94 to 2.10 Å, lengthen by between 0.05 and 0.16 Å.", "The following capture's numbers are only for information, and aren't settled, since the energy of one of its two charges isn't. At a charge of 0 the defect can capture a hole from the valence-band top, which frees 3.05 eV. The atoms then move, by 2.2 amu^½ Å in mass-weighted distance, and give 1.07 eV to phonons, so the emission peaks at 1.98 eV. Of that relaxation, 0.29 eV is the correction for the cell's size, mostly for the ions' polarisation beyond it. The motion and its forces are only those within the cell. By the forces that set off that motion, the phonons' mean energy is 75 meV, and so the Huang–Rhys factor is 14. That makes the band 0.67 eV wide at half its height in the cold, and 0.70 eV at 300 K. The two states' parabolas cross 0.92 eV up, which is the classical barrier to capture without light. Any error in HSE06's gap passes into these energies.", "In r²SCAN the lowest state at a charge of −1 came from the proton's own structure, and lies 0.31 eV below the best from the other starting structures. From +1 to that state the H stays bonded to O, and one Sb–O bond lengthens from 2.10 to 2.37 Å.", "At a charge of 0 the electron is loosely trapped. In our tests such ones came out up to 1.1 eV deeper than in HSE06, so that charge's energy and levels aren't settled. H is bonded at −1 as it is at +1, so it isn't a hydride there, and the two electrons are on the host.", "These numbers aren't settled, and are only for information. The charges that came out stable are +1, 0 and −1. With the Fermi level at the valence-band top, the formation energy came out at 1.58 eV at a charge of 0. A localised carrier's energy is from an orbital of the distorted cell without it, and moves with its band edge from r²SCAN to HSE06. Counted from the valence-band top, the runs put the level (+1/0) at 3.05 eV and the level (0/−1) at 3.42 eV.", "H₂ is taken as no richer than at 1000 K and 1 bar, and all else is at 0 K. Steam and hydrogen's other gaseous compounds are counted only as solids at 0 K, so in a crystal that hydrogen reduces easily the true formation energy is higher. With the Fermi level less than 1.47 eV above the valence-band top its energy is below zero, so it would form until it had pushed the Fermi level back."], "on_the_method": {"known_error": "This sort of defect wasn't checked systematically, but donors' levels deeper than 0.1 eV were 0.4 eV from measured ones on average, and anion vacancies' 0.6 eV; formation energies were 0.5 eV off for Schottky and Frenkel pairs, nearly all in halides, and a like calculation of neutral oxygen vacancies was 0.8 eV off."}}, "run_times": {"this_property": ["Our DFT code, r²SCAN single point (12 atoms, 60 k-points): 4 s on 4 vCPUs (AMD EPYC).", "Our DFT code, HSE06 single point with band energies (12 atoms, 60 k-points, bands at 3 k-points): 2.5 min on 16 vCPUs (Intel Xeon).", "Our DFT code, r²SCAN single point with band energies (12 atoms, 120 k-points, bands at 4 k-points): 8 s on 4 vCPUs (AMD EPYC).", "Our DFT code, r²SCAN DFPT Γ-point phonons, permittivity and Born charges with their ground state (12 atoms, 100 k-points, further k-points of its own for the field's response): 26 s on 16 vCPUs (AMD EPYC).", "pydefect, finite-size charge corrections, 24 runs: 1 to 3 s each on 4 vCPUs, summing to 51 s.", "Its runs, timed or not, include those on the perfect crystal, and any on an element, but not those behind its hull of competing phases."]}}